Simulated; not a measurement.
{"formula": "BiMg2CrO6", "space_group": "Cmcm", "property": "electronic permittivity and Born charges", "method": {"name": "HSE06 perturbation theory, with the ions held, on the structure from r²SCAN+U (U = 1 eV on Cr), in its magnetic order and averaged over that order's domains", "program": "dft", "known_error": "In our tests of HSE06 on 15 magnetic insulators, beside four in which it gave no value or didn't finish, the electronic permittivity was typically 6% from the measured one, and no crystal's mean error was much over 10%, except in two compounds of Eu, whose values were 20 and 51% too high."}, "notes": ["The indices and the reflectance, at normal incidence, hold well below the gap and above the vibrations, and the polarisability is by Clausius and Mossotti's relation. A single permittivity is a mean over directions, and the single index and the reflectance follow from the mean electronic permittivity. The principal indices are listed lowest first, and the birefringence is their spread.", "Tensors have x along a and y in the plane of a and b, and a Born tensor is that of the atom at its site's listed position, with a row for each direction of the field. An element's sites are numbered in the structure's order.", "The values leave out spin–orbit coupling.", "The remaining notes are on the crystal's structure and ground state.", "r²SCAN+U can choose the wrong magnetic order, or give one to a crystal that really has none."], "caution": "Some of these results are doubtful; see the notes after them.", "structure": {"cell": {"a": 7.923, "b": 12.336, "c": 5.4}, "sites": [["Bi", "4c", 0, 0.0928, 0.25], ["Mg", "8g", 0.1936, 0.4112, 0.25], ["Cr", "4c", 0, 0.6974, 0.25], ["O", "8e", 0.1687, 0, 0], ["O", "8f", 0, 0.3843, 0.0073], ["O", "8g", 0.1695, 0.7781, 0.25]], "relaxed_in": "r²SCAN+U (U = 1 eV on Cr)", "starting_structure": "a calculated one from the Open Quantum Materials Database"}, "values": {"electronic_permittivity": 3.69, "refractive_index": 1.92, "principal_refractive_indices": [1.866, 1.867, 2.027], "birefringence": 0.161, "reflectance_below_the_gap": 0.099, "electronic_polarisability_Å3_per_formula_unit": 14.9, "electronic_permittivity_tensor": [[3.48, 0, 0], [0, 3.49, 0], [0, 0, 4.11]], "born_charges_e": [{"site": "Bi", "mean": 3.37, "tensor": [[2.51, 0, 0], [0, 2.84, 0], [0, 0, 4.75]]}, {"site": "Mg", "mean": 2.41, "tensor": [[2.6, 0.07, 0], [0.41, 2.27, 0], [0, 0, 2.35]]}, {"site": "Cr", "mean": 3.64, "tensor": [[3.97, 0, 0], [0, 2.83, 0], [0, 0, 4.12]]}, {"site": "O1", "mean": -2.07, "tensor": [[-1.75, 0, 0], [0, -1.77, -0.31], [0, -1.16, -2.7]]}, {"site": "O2", "mean": -2.04, "tensor": [[-1.52, 0, 0], [0, -1.66, -0.79], [0, -1.21, -2.96]]}, {"site": "O3", "mean": -1.79, "tensor": [[-2.57, -1.01, 0], [-0.73, -1.69, 0], [0, 0, -1.12]]}]}, "ground_state": {"method": "r²SCAN+U", "program": "dft", "energy_above_hull_meV_per_atom": 58, "magnetic_order": "ferromagnetic", "kind_of_order_is_decided_in_this_method": false}, "notes_on_the_results": {"notes": ["Where the gap without exact exchange is narrow or closed, as it is here, HSE06's electronic permittivity can be far off. In our test on PbS, as HSE06 relaxed it, it was 24% too low.", "The structure's stability wasn't tested in HSE06. In PBEsol+U a vibration at Γ is imaginary, at 193i cm⁻¹.", "The remaining notes are on the crystal's structure and ground state.", "The magnetic order is undecided, since the lowest states are too close to rank with confidence.", "The gap depends on the order: in r²SCAN+U and on the same k-points, another state, with opposed spins and no net moment, has a gap that is 0.13 eV wider.", "In our tests on oxides of tetravalent or pentavalent Cr, so narrow a gap in r²SCAN with a U was typically a quarter of HSE06's. So it may be several times too narrow, though the only one that we could set against measurement was too wide."]}, "run_times": {"this_property": ["HSE06 single point (20 atoms, 36 k-points, spin-polarised): 2.0 min on 16 vCPUs (AMD EPYC).", "HSE06 DFPT permittivity and Born charges with their ground state (20 atoms, 36 k-points, further k-points of its own for the field's response, spin-polarised): 12 min on 32 vCPUs (Intel Xeon).", "Together these used 7.2 vCPU-hours."]}}